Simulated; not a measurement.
{"material": "amorphous Si₈₉Y₁₁ oxide", "family": "silicate glasses and oxynitrides", "design": {"base": "Si", "second": "Y", "second_percent": 11, "third": null, "third_percent": 0, "fourth": null, "fourth_percent": 0, "nitrogen": 0}, "nominal_atomic_percent": {"O": 66.04, "Si": 30.22, "Y": 3.74}, "method": "One cell of this glass, which learned potentials quenched from the melt and DFT then relaxed. One cell's values scatter about the glass's. Springs kept the hot anions from pairing. So fast a quench leaves more disorder than a real glass has, and the composition may really crystallise or unmix. VASP then calculated the cells in r²SCAN+rVV10 at one k-point, without spin. A cell counts as relaxed if no force is over 0.15 eV/Å. A learned potential proposes how the ions follow a strain or a field, and directions in which it slides are pinned. That can leave one cell's modulus a fifth too high. The moduli are Voigt's averages, an upper bound. Neighbours are counted within 1.32 times the cation's usual distance to its three nearest anions, and their means are over the cations. The mean bond length averages each kind of bond's median. The formation energy is from the elements' crystals and molecules, whose runs had their own cutoff and k-meshes, with no correction. The electrons' responses are plain r²SCAN's. The spectrum is of independent electrons on a finer mesh, with the empty bands raised by HSE06's shift. Tauc's line is fitted where α is 30,000 to 200,000 per cm, and no gap is given where it ends well below the cells' lowest transitions. The index is at 633 nm, from ε∞ in a finite field, with that spectrum's dispersion.", "check_against_measurements": {"summary": "Against measurements on dense films and bulk glasses of oxides and oxynitrides, this method's mean error, and its root-mean-square error in a change, were: density 1% low and 5% (45 cases); Young's modulus 18% low and 21% (29 cases); index 1% high and 3% (34 cases); dielectric constant κ 3% low and 37% (76 cases); Tauc gap 13% low and 23% (31 cases, and 1 with no value). Over amorphous materials of all sorts, they were 1% high and 2% for 50 bond lengths, and 1% high and 13% for 53 coordination numbers. No formation energy or thermal conductivity was compared.", "properties": {"density": {"bar": "met", "least_change_taken_as_resolved": "12%"}, "Young's modulus": {"bar": "missed, with an error in a change of 21% (23% among films), against a bar of 11% and 64% for predicting no change", "least_change_taken_as_resolved": "26%"}, "refractive index": {"bar": "missed, with an error in a change of 4.1% among films, against a bar of 3.5% and 19% for predicting no change", "least_change_taken_as_resolved": "7%"}, "dielectric constant κ": {"bar": "missed, with an error in a change of 37% (45% among films), against a bar of 15% and 90% for predicting no change", "least_change_taken_as_resolved": "45%"}, "Tauc gap": {"bar": "missed, with an error in a change of 23%, against a bar of 9% and 39% for predicting no change", "least_change_taken_as_resolved": "26%"}, "mean bond length": {"bar": "missed, with an error in a change of 2.7% among films, against a bar of 2% and 22% for predicting no change", "least_change_taken_as_resolved": "4%"}, "mean coordination number": {"bar": "missed, with an error in a change of 13% (15% among films), against a bar of 10% and 69% for predicting no change", "least_change_taken_as_resolved": "17%"}}}, "atoms_in_the_cell": {"O": 65, "Si": 31, "Y": 2}, "density_g_per_cm3": 2.681, "mean_coordination": 4.091, "mean_bond_length_angstrom": 1.667, "formation_energy_ev_per_atom": -3.013, "failures": ["It gave no elastic constants."], "structure_from_the_learned_potential": {"cubic_cell_side_angstrom": 10.903, "positions_angstrom": {"O": [[1.213, 10.498, 3.186], [6.665, 0.205, 10.482], [7.554, 8.47, 3.787], [6.015, 5.388, 10.863], [10.298, 1.117, 2.809], [8.306, 6.707, 0.623], [8.51, 0.589, 8.654], [3.262, 10.203, 5.308], [7.177, 2.42, 4.432], [2.739, 0.411, 10.081], [8.344, 4.653, 5.081], [2.345, 3.879, 7.681], [2.657, 3.817, 5.206], [8.48, 8.261, 6.108], [0.61, 9.962, 5.752], [9.775, 5.979, 6.832], [2.816, 8.151, 3.057], [3.635, 4.291, 9.865], [6.85, 9.451, 8.368], [10.678, 5.963, 1.75], [10.057, 8.254, 8.228], [9.356, 3.027, 9.014], [5.406, 1.305, 1.639], [3.666, 6.546, 0.344], [4.24, 5.764, 3.483], [6.918, 9.976, 1.834], [1.662, 6.072, 3.721], [1.007, 3.499, 9.849], [6.152, 7.387, 1.811], [3.583, 7.25, 5.439], [5.008, 9.065, 3.428], [5.148, 7.372, 7.755], [8.934, 3.485, 2.826], [8.035, 1.388, 1.493], [9.927, 5.134, 10.288], [6.701, 2.506, 8.458], [0.257, 8.238, 2.897], [10.051, 2.789, 0.649], [1.191, 2.728, 3.244], [8.4, 0.141, 4.967], [1.705, 5.984, 9.128], [6.533, 4.603, 3.091], [5.106, 0.597, 4.113], [1.461, 1.495, 5.458], [1.914, 9.364, 0.929], [4.554, 3.005, 3.598], [4.757, 0.599, 8.467], [7.723, 6.968, 8.229], [4.519, 5.122, 6.577], [2.964, 1.128, 2.543], [8.758, 9.475, 10.215], [0.037, 3.94, 5.354], [10.646, 7.668, 10.711], [3.46, 9.13, 8.927], [6.255, 6.864, 5.494], [10.099, 6.311, 4.323], [5.905, 9.4, 5.714], [6.231, 7.841, 10.196], [8.621, 2.231, 6.632], [6.386, 0.938, 6.463], [4.359, 4.189, 1.433], [2.308, 0.188, 7.533], [0.987, 0.956, 0.948], [0.469, 9.971, 9.853], [4.463, 2.606, 6.844]], "Si": [[1.648, 9.089, 2.527], [9.839, 5.135, 5.433], [1.302, 3.005, 4.845], [1.898, 10.886, 5.992], [7.722, 3.81, 3.85], [2.15, 4.456, 9.171], [4.459, 1.525, 2.952], [4.764, 10.056, 4.722], [9.041, 7.328, 7.352], [6.726, 0.529, 1.158], [4.853, 6.664, 6.316], [10.332, 3.572, 10.179], [6.379, 8.724, 2.659], [7.642, 10.39, 9.431], [7.663, 1.394, 5.585], [9.854, 6.343, 0.403], [3.367, 10.702, 8.694], [9.358, 2.174, 1.967], [6.697, 6.778, 0.417], [3.507, 3.86, 6.582], [10.163, 8.887, 9.717], [4.923, 4.411, 2.915], [6.422, 7.901, 8.606], [5.543, 1.701, 7.602], [0.239, 6.584, 3.157], [4.384, 5.134, 0.129], [7.039, 8.281, 5.325], [8.293, 2.14, 8.214], [3.11, 6.8, 3.937], [1.51, 10.722, 10.886], [1.267, 1.211, 2.555]], "Y": [[2.396, 7.704, 10.077], [10.037, 10.043, 4.256]]}}, "structure_relaxed_by_dft": {"cubic_cell_side_angstrom": 10.895, "positions_angstrom": {"O": [[1.218, 10.49, 3.187], [6.671, 0.226, 10.469], [7.543, 8.446, 3.774], [6.011, 5.383, 10.838], [10.298, 1.12, 2.813], [8.3, 6.706, 0.623], [8.524, 0.587, 8.642], [3.257, 10.196, 5.319], [7.167, 2.415, 4.424], [2.748, 0.425, 10.082], [8.326, 4.651, 5.092], [2.353, 3.832, 7.681], [2.652, 3.82, 5.201], [8.476, 8.248, 6.102], [0.608, 9.95, 5.762], [9.773, 5.974, 6.841], [2.811, 8.141, 3.057], [3.638, 4.276, 9.86], [6.851, 9.453, 8.362], [10.667, 5.951, 1.752], [10.05, 8.256, 8.224], [9.374, 3.027, 8.984], [5.404, 1.313, 1.641], [3.659, 6.548, 0.332], [4.24, 5.765, 3.505], [6.882, 9.955, 1.816], [1.651, 6.068, 3.731], [1.016, 3.491, 9.857], [6.132, 7.363, 1.813], [3.568, 7.253, 5.454], [4.995, 9.048, 3.438], [5.137, 7.374, 7.765], [8.932, 3.486, 2.832], [8.031, 1.37, 1.52], [9.925, 5.13, 10.278], [6.72, 2.509, 8.432], [0.256, 8.231, 2.886], [10.029, 2.781, 0.639], [1.187, 2.741, 3.234], [8.373, 0.118, 4.929], [1.722, 5.97, 9.095], [6.528, 4.603, 3.087], [5.094, 0.595, 4.113], [1.453, 1.493, 5.439], [1.922, 9.363, 0.925], [4.546, 3.008, 3.601], [4.758, 0.615, 8.459], [7.715, 6.969, 8.233], [4.501, 5.124, 6.592], [2.957, 1.129, 2.541], [8.756, 9.474, 10.222], [0.031, 3.94, 5.351], [10.643, 7.662, 10.705], [3.456, 9.141, 8.911], [6.245, 6.857, 5.503], [10.074, 6.313, 4.323], [5.906, 9.392, 5.712], [6.228, 7.849, 10.2], [8.637, 2.203, 6.603], [6.393, 0.922, 6.458], [4.352, 4.206, 1.438], [2.304, 0.226, 7.535], [0.977, 0.954, 0.947], [0.475, 9.966, 9.843], [4.486, 2.606, 6.806]], "Si": [[1.65, 9.083, 2.52], [9.824, 5.135, 5.438], [1.296, 3.01, 4.836], [1.893, 10.886, 5.997], [7.715, 3.81, 3.852], [2.156, 4.436, 9.16], [4.453, 1.528, 2.951], [4.759, 10.048, 4.728], [9.033, 7.323, 7.353], [6.718, 0.528, 1.159], [4.842, 6.663, 6.324], [10.33, 3.566, 10.167], [6.359, 8.705, 2.655], [7.647, 10.389, 9.424], [7.659, 1.378, 5.564], [9.848, 6.337, 0.404], [3.367, 10.716, 8.688], [9.35, 2.173, 1.968], [6.69, 6.771, 0.418], [3.508, 3.848, 6.572], [10.159, 8.884, 9.713], [4.917, 4.416, 2.922], [6.415, 7.906, 8.609], [5.553, 1.703, 7.587], [0.229, 6.579, 3.161], [4.381, 5.133, 0.123], [7.037, 8.271, 5.315], [8.311, 2.136, 8.19], [3.1, 6.796, 3.949], [1.516, 10.72, 10.877], [1.26, 1.215, 2.555]], "Y": [[2.396, 7.696, 10.041], [10.042, 10.035, 4.26]]}}, "run_times": ["melt and quench on the learned potential PET-MAD-S 1.6 (with VASP's single points, to correct its pressure), 6 runs (98 to 103 atoms): 5,059 to 6,545 s each on 4 vCPUs (AMD EPYC).", "r²SCAN+rVV10 relaxation in VASP, 6 runs (98 to 103 atoms): 278 to 855 s each on 16 vCPUs (AMD EPYC, Intel Xeon).", "r²SCAN response to a field in VASP, 4 runs (100 to 103 atoms): 1,241 to 1,868 s each on 16 vCPUs (AMD EPYC, Intel Xeon).", "r²SCAN+rVV10 force constants in VASP, 4 runs (100 to 103 atoms): 629 to 836 s each on 16 vCPUs (AMD EPYC, Intel Xeon).", "r²SCAN+rVV10 elastic constants in VASP, 5 runs (98 to 103 atoms): 740 to 3,076 s each on 16 vCPUs (AMD EPYC, Intel Xeon).", "HSE06 levels in VASP, 4 runs (100 to 103 atoms): 157 to 246 s each on 16 vCPUs (AMD EPYC, Intel Xeon).", "r²SCAN optical spectrum in VASP, 4 runs (100 to 103 atoms): 540 to 932 s each on 16 vCPUs (AMD EPYC).", "r²SCAN response to a field in VASP (again, by damped steps, as the Born charges had missed their sum rule) (100 atoms): 1,736 s on 16 vCPUs (Intel Xeon).", "r²SCAN+rVV10 elastic constants in VASP, with no result: 735 s on 16 vCPUs (Intel Xeon)."]}